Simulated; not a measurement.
{"formula": "C10H12N2O5", "space_group": "P2_1", "property": "orbital make-up of the electronic states", "method": {"name": "r²SCAN+rVV10, with Löwdin's projections of the states", "program": "our DFT code", "known_error": "In our tests on 61 crystals, our DFT code and VASP agreed within 0.05 eV on a centre and 1 point on a share nine times in ten, but another choice of orbitals often changes a share by 10 to 60% of itself, and typically moves a centre by 0.1 eV, or by 0.3 for an early metal's d and 0.7 for a metal's p."}, "notes": ["Our DFT code projects the states on free atoms' orbitals, made orthogonal by Löwdin's method, and our own script averages over energy, so counts and shares are approximate.", "A shell's centre is the mean energy of the middle 80% of its filled states, over all its element's atoms, and its marks are the means around their 10% and 90% points. Its count includes its share of the bonds, so a formally empty shell has one too.", "Energies are from the valence-band top, and states are counted down to −12 eV. A shell may have gaps between its marks, so its centre is a mean and needn't be a level. Weight in a distant band can pull a mark far out, and the centre too.", "The shares of the highest filled and the lowest empty state are means over any states that are degenerate with them. Those within 0.3 eV can differ, since a flatter band nearby can outweigh that state.", "The rest of the states lies in shells that aren't named, such as most elements' outer s, or in no orbital, as between the atoms.", "The remaining notes are on the crystal's structure and ground state.", "In a crystal of molecules, the gap in r²SCAN+rVV10 was typically 35 to 45% narrower than by G₀W₀ in our tests."], "caution": "Some of these results are doubtful; see the notes after them.", "values": {"filled_shells": {"C 2p": {"electrons_per_atom": 2.5, "centre_eV": -5.43, "lower_mark_eV": -9.3, "upper_mark_eV": -1.8}, "H 1s": {"electrons_per_atom": 0.6, "centre_eV": -5.73, "lower_mark_eV": -9.7, "upper_mark_eV": -2.5}, "O 2p": {"electrons_per_atom": 4.6, "centre_eV": -3.57, "lower_mark_eV": -8.0, "upper_mark_eV": -0.8}, "N 2p": {"electrons_per_atom": 3.5, "centre_eV": -5.65, "lower_mark_eV": -10.8, "upper_mark_eV": -0.8}}, "shares_within_0.3_eV_of_the_valence_band_top_percent": {"C 2p": 47, "O 2p": 29, "N 2p": 21, "H 1s": 1, "the rest": 2}, "shares_within_0.3_eV_of_the_conduction_band_bottom_percent": {"C 2p": 66, "N 2p": 14, "O 2p": 12, "H 1s": 2, "the rest": 6}, "shares_of_the_highest_filled_state_percent": {"C 2p": 47, "O 2p": 28, "N 2p": 21, "H 1s": 1, "the rest": 2}, "shares_of_the_lowest_empty_state_percent": {"C 2p": 66, "N 2p": 13, "O 2p": 12, "H 1s": 3, "the rest": 7}}, "structure": {"cell": {"a": 7.755, "b": 5.037, "c": 12.284, "beta": 103.57}, "sites": [["C", "2a", 0.0075, 0.0109, 0.2961], ["C", "2a", 0.0071, 0.32, 0.87], ["C", "2a", 0.1676, 0.7151, 0.2039], ["C", "2a", 0.1654, 0.1443, 0.8685], ["C", "2a", 0.1857, 0.8713, 0.3132], ["C", "2a", 0.1836, 0.3714, 0.5796], ["C", "2a", 0.2064, 0.1401, 0.7545], ["C", "2a", 0.3255, 0.9662, 0.7301], ["C", "2a", 0.3323, 0.2485, 0.9511], ["C", "2a", 0.3926, 1, 0.6318], ["H", "2a", -0.0072, 0.6912, 0.6552], ["H", "2a", -0.0027, 0.3586, 0.9558], ["H", "2a", 0.1609, 0.5008, 0.2162], ["H", "2a", 0.14, 0.941, 0.8914], ["H", "2a", 0.217, 0.7481, 0.3879], ["H", "2a", 0.2887, 1.0218, 0.318], ["H", "2a", 0.3142, 0.0904, 0.0954], ["H", "2a", 0.3358, 0.6014, 0.1202], ["H", "2a", 0.3734, 0.2596, 0.4984], ["H", "2a", 0.3616, 0.4476, 0.9248], ["H", "2a", 0.384, 0.8133, 0.789], ["H", "2a", 0.4437, 0.1196, 0.9471], ["O", "2a", 0.0376, 0.5694, 0.8198], ["O", "2a", 0.1148, 0.5391, 0.5117], ["O", "2a", 0.3145, 0.7684, 0.1552], ["O", "2a", 0.3115, 0.2688, 0.0623], ["O", "2a", 0.4885, 0.3633, 0.3914], ["N", "2a", 0.1339, 0.3362, 0.6803], ["N", "2a", 0.3183, 0.2094, 0.564]], "relaxed_in": "r²SCAN+rVV10", "starting_structure": "a measured one from the Crystallography Open Database"}, "ground_state": {"method": "r²SCAN+rVV10", "program": "our DFT code", "energy_above_hull_meV_per_atom": 202, "magnetic_order": "none"}, "notes_on_the_results": {"notes": ["What a shell has below the lowest energy that is counted, as in the 2s bands of N, O and F, is left out, so its count can be short. That limit may run through a band here, so the marks and centres of N 2p may depend on it."]}, "run_times": {"this_property": ["Our DFT code, r²SCAN+rVV10 single point with density of states (58 atoms, 60 k-points, 440-point k-mesh for the density of states): 3.1 min on 16 vCPUs (AMD EPYC)."]}}